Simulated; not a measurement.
{"formula": "EuMnCoGe2", "space_group": "I-4m2", "property": "magnetic ground state among collinear orders", "method": {"name": "r²SCAN", "program": "dft", "known_error": "On metals of V to Ni other than oxides and halides in our tests, it told rightly whether a magnet has a net moment or is an antiferromagnet in 82 of 96, made strong magnets' net moments 14% too large on average, and gave moments to 13 of 22 that have no magnetic order. Its competing phases and elements may have used any of our builds. Put on one zero, their energies agreed within 0.13 meV per atom in nine of ten, but about one magnetic run in fifty ended in another state."}, "notes": ["The moments are spins alone, and a site's is that within a sphere whose radius is about 0.4 of its atom's shortest bond.", "The polarisation is averaged over about 0.1 eV.", "Moments that are too large can reverse the polarisation's sign, as they do in iron.", "Eu's filled 4f levels lie too high, and can add states of one spin at the Fermi level, so the polarisation may be far too large.", "r²SCAN puts Eu's filled 4f levels too high, which narrows the gap of a compound of divalent Eu or closes it, and its volume can be 5% too small. r²SCAN puts the magnetic metals Cr, Fe and Co too low in energy beside many of their compounds, so one that has been made can seem unstable, most of all where that element is among its competing phases.", "In our tests r²SCAN made most magnetic metals' net moments too large, a few by over half. A weak moment can be several times too large, and even a large one may not be real."], "caution": "Some of these results are doubtful; see the notes after them.", "values": {"magnetic_order": "ferrimagnetic", "kind_of_order_is_decided_in_this_method": true, "net_moment_μB_per_formula_unit": 9.08, "magnetisation_T": 1.18, "site_moments_μB": {"Eu": 6.75, "Mn": 3.46, "Co": -1.45, "Ge": -0.07}, "spin_polarisation_at_fermi_level_percent": 56, "list_of_orders": [{"order": "the ground state's order (spins opposed in all of the Co–Mn pairs at 2.90 Å, all at 5.31 Å, none of the Eu–Mn pairs at 3.35 Å and all of the Co–Eu pairs at 3.35 Å)", "energy_meV_per_magnetic_atom": -8.4}, {"order": "Eu opposed to Mn (spins opposed in all of the Co–Mn pairs at 2.90 Å, all at 5.31 Å, all of the Eu–Mn pairs at 3.35 Å and none of the Co–Eu pairs at 3.35 Å)", "energy_meV_per_magnetic_atom": 0}, {"order": "spins opposed in all of the Co–Mn pairs at 2.90 Å, none at 5.31 Å, half of the Eu–Mn pairs at 3.35 Å and half of the Co–Eu pairs at 3.35 Å", "energy_meV_per_magnetic_atom": 7.4}, {"order": "Eu opposed to Mn and Co (spins opposed in none of the Co–Mn pairs at 2.90 Å, none at 5.31 Å, all of the Eu–Mn pairs at 3.35 Å and all of the Co–Eu pairs at 3.35 Å)", "energy_meV_per_magnetic_atom": 71}]}, "structure": {"cell": {"a": 4.146, "c": 10.462}, "sites": [["Eu", "2a", 0, 0, 0], ["Mn", "2c", 0, 0.5, 0.25], ["Co", "2d", 0, 0.5, 0.75], ["Ge", "4e", 0, 0, 0.3746]], "relaxed_in": "r²SCAN", "starting_structure": "a calculated one from the Open Quantum Materials Database"}, "ground_state": {"method": "r²SCAN", "program": "dft", "energy_above_hull_meV_per_atom": 28}, "notes_on_the_results": {"notes": ["By their coarse meshes of k-points, the list's energies can be several meV off.", "Mn and Co spins are opposed in all of the Co–Mn pairs at 2.93 Å and in none of the Co–Co pairs at 4.15 Å.", "This is the lowest state found from 12 collinear starts. The list's distances and energies, per Eu or Mn or Co atom, are from rougher runs with fewer k-points, on the structure relaxed from parallel spins. With the two compared states relaxed and with the full k-points, this state lies 11.3 meV per Eu or Mn or Co atom below the state that parallel spins led to. Some spins of a parallel start turned over by themselves, so there is no relaxed parallel state to compare with. The list leaves out further states, from +42 up."]}}